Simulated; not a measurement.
{"formula": "SbNH3F6", "space_group": "C2/c", "property": "relaxed structure and formation energy", "method": {"name": "r²SCAN+rVV10", "program": "dft", "known_error": "On molecular and organic crystals with hydrogen in our tests, none with a Hubbard U, it put 14 formation energies 0.1 eV per atom below their measured enthalpies, and made volumes 5% too small, on average. Its competing phases and elements may have used any of our builds. Put on one zero, their energies agreed within 0.13 meV per atom in nine of ten, but about one magnetic run in fifty ended in another state."}, "notes": ["A learned potential took the relaxation's first steps, and DFT finished it. No distortion of lower symmetry was looked for, except any that an order of spins or orbitals brings, so the crystal may be unstable against one.", "The values with spin–orbit coupling rest on a further run, with no atom moved. All the others leave it out.", "The hull is built from a list of measured and predicted phases of these elements, in the same method. Most of those were relaxed by a learned potential and then loosely by DFT, which in a few left the potential's cell as it was.", "The formation energy leaves out zero-point energy, which matters with so much hydrogen, and in our tests those of compounds rich in N–H bonds lay 0.06 to 0.19 eV per atom below their measured enthalpies.", "The cohesive energy is relative to free atoms, and not to free molecules.", "A label such as Sb1 counts that element's sites, in the structure's order.", "Our list of phases has no other structure of this formula, so none was compared.", "In a crystal of molecules, the gap in r²SCAN+rVV10 was typically 35 to 45% narrower than by G₀W₀ in our tests."], "structure": {"cell": {"a": 7.235, "b": 12.284, "c": 10.318, "beta": 91.67}, "sites": [["Sb", "4a", 0, 0, 0], ["Sb", "4e", 0, 0.345, 0.25], ["N", "8f", 0.0162, 0.337, 0.681], ["H", "8f", 0.0125, 0.2575, 0.6472], ["H", "8f", 0.0864, 0.3818, 0.8666], ["H", "8f", 0.1445, 0.3704, 0.6644], ["F", "8f", 0.0205, 0.116, 0.6212], ["F", "8f", 0.0845, 0.3393, 0.4258], ["F", "8f", 0.1051, 0.0941, 0.3781], ["F", "8f", 0.1658, 0.4588, 0.2131], ["F", "8f", 0.1848, 0.2438, 0.2056], ["F", "8f", 0.2394, 0.0517, 0.0497]], "relaxed_in": "r²SCAN+rVV10", "before_relaxation": {"source": "a calculated one from the Materials Project", "space_group": "C2/c", "cell": {"a": 7.548, "b": 12.416, "c": 10.907, "beta": 92.89}, "sites": [["Sb", "4a", 0, 0, 0], ["Sb", "4e", 0, 0.3466, 0.25], ["N", "8f", 0.0113, 0.3355, 0.6839], ["H", "8f", 0.0186, 0.2558, 0.6523], ["H", "8f", 0.0974, 0.3741, 0.8607], ["H", "8f", 0.1273, 0.3765, 0.6659], ["F", "8f", 0.0206, 0.1179, 0.6158], ["F", "8f", 0.0717, 0.342, 0.4215], ["F", "8f", 0.115, 0.0884, 0.3854], ["F", "8f", 0.1624, 0.4607, 0.2174], ["F", "8f", 0.1821, 0.2442, 0.2179], ["F", "8f", 0.2269, 0.0574, 0.0573]]}}, "values": {"formation_energy_eV_per_atom": -1.836, "energy_above_hull_meV_per_atom": 39, "cohesive_energy_eV_per_atom": 3.65, "band_gap_eV": 5.96, "gap_is_direct": false, "least_direct_gap_eV": 6.0, "density_g_per_cm3": 3.66, "volume_Å3_per_atom": 10.42, "magnetic_order": "none", "formation_energy_with_spin_orbit_eV_per_atom": -1.832, "band_gap_with_spin_orbit_eV": 5.96, "least_direct_gap_with_spin_orbit_eV": 6.01, "dimensions_of_bonding": 0, "is_polar": false, "nearest_neighbours_Å": {"N–H": 1.03, "H–F": 1.71, "Sb–F": 1.88}, "neighbours": {"Sb1 and Sb2": "6 F at 1.88 to 1.90 Å [SbF₆ octahedron, angles 84 to 98°]", "N": "3 H (1 at 1.03 and 2 at 1.04 Å) and 1 N at 1.45 Å", "H1 and H3": "1 N at 1.03 to 1.04 Å, facing 1 F at 1.76 to 1.93 Å (N–H···F 169°)", "H2": "1 N at 1.04 Å, facing 1 F at 1.71 Å (N–H···F 176°)", "F1 and F6": "1 H at 1.71 to 1.76 Å (bonded to another atom) and 1 Sb at 1.90 Å", "F2, F3, F4 and F5": "1 Sb at 1.88 to 1.90 Å"}, "lowest_mixture_of_other_formulas": [{"formula": "NH4SbF6", "space_group": "C2/c", "share_of_atoms": 0.626, "formation_energy_eV_per_atom": -1.826, "structure_is_by_analogy": true}, {"formula": "SbH7F12", "space_group": "C2/m", "share_of_atoms": 0.183, "formation_energy_eV_per_atom": -1.918, "structure_is_from": "the Materials Project"}, {"formula": "Sb7F29", "space_group": "P2_1/c", "share_of_atoms": 0.152, "formation_energy_eV_per_atom": -2.494, "structure_is_from": "the Materials Project"}, {"formula": "N2", "space_group": "P4_2/mnm", "share_of_atoms": 0.039, "formation_energy_eV_per_atom": -0.047, "structure_is_from": "the Materials Project"}], "energy_above_that_mixture_meV_per_atom": 39}, "notes_on_the_results": {"notes": ["The strongest bonds, judged by their lengths, form separate N₂H₆ and SbF₆ groups, and the shortest contact between those is H–F at 1.71 Å. Between atoms other than H it is F–F at 2.55 Å.", "The formation energy is relative to rhombohedral Sb, N₂ molecules, H₂ molecules and F₂ molecules.", "The relaxed crystal is itself among the listed phases, one from the Materials Project, and the Materials Project or the COD lists a sample in its space group.", "No moments survive from a start with parallel spins.", "The band gap is indirect, from the zone-boundary point k = (0, 1, 0) to Γ. The least direct gap lies at Γ. Here k is in the reciprocal axes of the conventional cell."]}, "run_times": {"relaxation_and_ground_state": ["The learned potential PET-MAD, first guess at the structure, which DFT may not use (44 atoms): 26 s on 4 vCPUs (AMD EPYC).", "r²SCAN+rVV10 single point, 2 runs (44 atoms): 4 s (18 k-points) and 9 s (24 k-points, spin-polarised) on 16 vCPUs (AMD EPYC).", "r²SCAN+rVV10 relaxation, 2 runs (44 atoms): 13 s (81 k-points, 2 steps) and 15 s (24 k-points, 8 steps) on 16 vCPUs.", "r²SCAN+rVV10 single point with band energies, 2 runs (44 atoms, 24 k-points): 8 s (bands at 10 k-points) and 11 s (bands at 54 k-points) on 16 vCPUs (AMD EPYC).", "r²SCAN+rVV10+SOC single point with band energies (44 atoms, 18 k-points, bands at 11 k-points): 17 s on 16 vCPUs (AMD EPYC).", "Together these used 22 vCPU-minutes."]}}